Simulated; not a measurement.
{"formula": "CdBeS2", "space_group": "I-42d", "property": "Seebeck coefficient against doping and temperature", "of": {"carriers": "holes"}, "method": {"name": "Boltzmann equation at a constant relaxation time, on HSE06's bands with spin–orbit coupling, as our own script fitted them to its levels and r²SCAN's", "program": "The DFT code and BoltzTraP2 26.3.1", "known_error": "In our only tests with gaps over 1 eV in r²SCAN, on three oxides and TiCoSb, whose gaps reach 2.2 eV, it fell short of all 14 measured coefficients, typically by a third."}, "notes": ["BoltzTraP2 interpolated the bands from 165 k-points that symmetry leaves distinct, and misses further points near the edges by about 1 meV.", "Each mass is that of one parabolic band with as many holes and the same conductivity or Seebeck coefficient.", "The values without an axis are for grains of all orientations side by side.", "While one sign of carrier conducts, the coefficient depends on how the relaxation time changes with energy, and not on its length. The second set of values has scattering in proportion to the density of states, which in doped crystals missed measurements by more, nearly always falling short, and sometimes had the wrong sign.", "Doping only moves the Fermi level in the static crystal's bands, which is crude at 10²¹ per cm³. Phonon drag and polarons are left out, and whether the crystal can be so doped or so heated isn't calculated.", "The remaining notes are on the crystal's structure and ground state.", "The gap in r²SCAN is typically 20 to 30% too narrow, by our tests."], "values": {"net_doping_per_cm3": [1e+18, 1e+19, 1e+20, 1e+21], "seebeck_coefficient_microvolt_per_K": {"300 K": [525, 335, 181, 77], "600 K": [678, 481, 293, 137], "900 K": [749, 551, 356, 177]}, "seebeck_coefficient_with_scattering_by_density_of_states_microvolt_per_K": {"300 K": [396, 209, 78, 27], "600 K": [544, 348, 171, 58], "900 K": [631, 433, 243, 92]}, "seebeck_coefficient_by_axis_microvolt_per_K": {"a": {"300 K": [534, 342, 183, 77], "600 K": [680, 482, 293, 138], "900 K": [750, 552, 357, 178]}, "c": {"300 K": [509, 321, 179, 78], "600 K": [675, 478, 291, 135], "900 K": [746, 548, 353, 173]}}, "conductivity_over_relaxation_time_1e18_per_ohm_m_s": {"300 K": [0.032, 0.32, 3.0, 26], "600 K": [0.027, 0.27, 2.7, 24], "900 K": [0.024, 0.24, 2.3, 21]}, "conductivity_over_relaxation_time_by_axis_1e18_per_ohm_m_s": {"a": {"300 K": [0.031, 0.3, 2.9, 25], "600 K": [0.027, 0.27, 2.6, 24], "900 K": [0.023, 0.23, 2.3, 21]}, "c": {"300 K": [0.036, 0.34, 3.0, 27], "600 K": [0.028, 0.28, 2.7, 24], "900 K": [0.024, 0.24, 2.4, 21]}}, "fermi_level_below_the_valence_band_top_eV": {"300 K": [-0.08, -0.02, 0.06, 0.19], "600 K": [-0.24, -0.12, 0.0, 0.17], "900 K": [-0.44, -0.26, -0.08, 0.13]}, "conductivity_mass_in_electron_masses": {"300 K": [0.87, 0.89, 0.95, 1.1], "600 K": [1.0, 1.0, 1.1, 1.2], "900 K": [1.2, 1.2, 1.2, 1.3]}, "seebeck_mass_in_electron_masses": {"300 K": [1.3, 1.3, 1.8, 2.7], "600 K": [2.1, 2.1, 2.2, 2.7], "900 K": [2.4, 2.4, 2.5, 2.6]}, "highest_power_factor_over_relaxation_time_1e10_W_per_m_K2_s": {"300 K": 15, "600 K": 45, "900 K": 66}, "doping_at_that_power_factor_per_cm3": {"300 K": 1e+21, "600 K": 1e+21, "900 K": 1e+21}, "seebeck_coefficient_at_that_power_factor_microvolt_per_K": {"300 K": 77, "600 K": 137, "900 K": 177}, "with_a_coefficient_of_at_least_100_microvolt_per_K": {"highest_power_factor_over_relaxation_time_1e10_W_per_m_K2_s": {"300 K": 15}, "doping_at_that_power_factor_per_cm3": {"300 K": 5e+20}, "seebeck_coefficient_at_that_power_factor_microvolt_per_K": {"300 K": 100}}, "gap_of_these_bands_eV": 3.52}, "structure": {"cell": {"a": 5.47, "c": 10.183}, "sites": [["Cd", "4a", 0, 0, 0], ["Be", "4b", 0, 0, 0.5], ["S", "8d", 0.3137, 0.25, 0.125]], "relaxed_in": "r²SCAN", "starting_structure": "a calculated one from the Alexandria database"}, "ground_state": {"method": "r²SCAN", "program": "dft", "energy_above_hull_meV_per_atom": 36, "magnetic_order": "none"}, "notes_on_the_results": {"notes": ["The bands are r²SCAN's, corrected by a fit to HSE06's own levels at 56 k-points. Near the edges the fit misses a point that is left out of it by about 3 meV, on average.", "The bands have a gap of 3.52 eV, against a gap of 2.96 eV in r²SCAN with spin–orbit coupling.", "Within 0.3 eV of their top, the valence bands have maxima at Γ (one valley), at Γ (one valley, 0.10 eV lower) and at Γ (one valley, 0.16 eV lower).", "The highest power factor is sought among the dopings of 10¹⁷ to 10²¹ per cm³ that give the coefficient the carriers' own sign, and leave the Fermi level within 0.5 eV of the gap. At 300, 600 and 900 K it is still rising at one of those limits. At 300 K its coefficient is under 100 μV/K in size, so the carriers' own conduction of heat would leave a poor thermoelectric."]}, "run_times": {"this_property": ["r²SCAN+SOC single point with band energies, 3 runs (8 atoms, 75 k-points): from 8 s (bands at 30 k-points) to 14 s (bands at 77 k-points) on 16 vCPUs (AMD EPYC), summing to 35 s.", "r²SCAN+SOC single point with band energies, 2 runs (8 atoms, 75 k-points): 11 s (bands at 4 k-points) and 12 s (bands at 8 k-points) on 4 vCPUs (AMD EPYC).", "Gaussian-process model of a hybrid's correction to the bands, 3 runs: 2 s each on 4 vCPUs (AMD EPYC), summing to 6 s.", "HSE06+SOC single point with band energies, 2 runs (8 atoms, 32 k-points, light settings): 59 s (bands at 20 k-points) and 1.7 min (bands at 28 k-points) on 16 vCPUs (AMD EPYC).", "BoltzTraP2, band interpolation and Boltzmann transport (8 atoms, 12 bands, 165 irreducible k-points): 8 s on 4 vCPUs (AMD EPYC).", "BoltzTraP2, band interpolation and search for valleys (8 atoms, 12 bands, 165 irreducible k-points): 4 s on 4 vCPUs (AMD EPYC).", "Together these used 54 vCPU-minutes."]}}